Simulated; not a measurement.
{"formula": "Hf3ZrMn2", "space_group": "P4/mmm", "property": "electric field gradients and quadrupole couplings", "method": {"name": "r²SCAN", "program": "dft", "known_error": "In our tests on 74 crystals, none a known magnet or with a U, 83 quadrupole couplings lay typically 10% from the measured ones, but small ones can be far off, and in four salts with nearly degenerate d orbitals Fe's Mössbauer splittings were mostly 1.6 to 3 times too large."}, "notes": ["The gradients are for atoms at rest. Vzz is the tensor's principal value of largest size. A coupling is the size of eQVzz/h, for the isotope's tabulated quadrupole moment Q (Stone, IAEA, INDC(NDS)-0833, 2021). A site's number counts its element's sites in the structure's order.", "Spin–orbit coupling is left out, which can move the gradients at and beside Hf. In our tests it moved some heavy elements' by next to nothing, and Bi's in Bi₂Se₃ by over half.", "The gradients are those of the magnetic state, whose order, uneven filling of the orbitals or slight distortion can give a site a gradient or an asymmetry that the structure's symmetry forbids. Where it makes a site's atoms differ, the largest is given. An NQR line leaves out the hyperfine field of that order, which would split it.", "The remaining notes are on the crystal's structure and ground state.", "r²SCAN can give a metal moments that are too large, or that the real one lacks, and can choose the wrong order.", "r²SCAN's large moments on Mn made several metals' volumes over 5% too large in our tests."], "caution": "Some of these results are doubtful; see the notes after them.", "structure": {"cell": {"a": 3.108, "c": 12.236}, "sites": [["Hf", "1a", 0, 0, 0], ["Hf", "2g", 0, 0, 0.3108], ["Zr", "1d", 0.5, 0.5, 0.5], ["Mn", "2h", 0.5, 0.5, 0.1535]], "relaxed_in": "r²SCAN", "starting_structure": "a calculated one from the Alexandria database"}, "values": {"sites": {"Hf1": {"Vzz_1e21_V_per_m2": 2.7, "asymmetry": 0.0, "isotope": "177Hf", "quadrupole_coupling_size_MHz": 220, "highest_NQR_line_MHz": 47.2}, "Hf2": {"Vzz_1e21_V_per_m2": -0.3, "asymmetry": 0.0, "isotope": "177Hf", "quadrupole_coupling_size_MHz": 24.3, "highest_NQR_line_MHz": 5.21}, "Zr": {"Vzz_1e21_V_per_m2": -4.96, "asymmetry": 0.0, "isotope": "91Zr", "quadrupole_coupling_size_MHz": 21.1, "highest_NQR_line_MHz": 6.33}, "Mn": {"Vzz_1e21_V_per_m2": -1.54, "asymmetry": 0.0, "Vzz_axis": "along c", "isotope": "55Mn", "quadrupole_coupling_size_MHz": 12.3, "highest_NQR_line_MHz": 3.69}}}, "ground_state": {"method": "r²SCAN", "program": "dft", "energy_above_hull_meV_per_atom": 114, "magnetic_order": "antiferromagnetic"}, "notes_on_the_results": {"notes": ["By Löwdin's projections, Mn's d orbitals hold 5.62 electrons, and dxy + dx²−y² − (dxz + dyz)/2 − dz² is −0.08, with z along the axis of Vzz. These counts move charge from anions to cations, so they compare only between sites with like neighbours, and to about 0.03 electron. A positive imbalance makes Vzz more positive, but uneven p orbitals, which aren't counted, often outweigh it.", "At Hf1, Hf2 and Zr, a coarser mesh of k-points may change the gradient by up to a quarter, or by 0.04 × 10²¹ V/m² where it is small.", "The remaining notes are on the crystal's structure and ground state.", "Against the structure on which the magnetic orders were first compared, the lowest one's relaxation strains the crystal by up to 5.8% and shifts atoms by up to 0.05 Å."]}, "run_times": {"this_property": ["r²SCAN single point with electric field gradients, 2 runs (6 atoms, spin-polarised): 71 s (1,600 k-points) and 90 s (3,380 k-points) on 16 vCPUs (AMD EPYC).", "r²SCAN single point (6 atoms, 726 k-points, spin-polarised): 1.7 min on 4 vCPUs (AMD EPYC).", "Together these used 50 vCPU-minutes."]}}